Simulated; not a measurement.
{"fragment": "SiH2I2", "formula": "SiH2I2", "covered_by": "Br*, 12 in the cell, or 7.9 a nm²", "face": "TaSi₂(10-12)", "about": "Part of a network of reactions for the thermal atomic layer deposition of TaSi2 on itself. The slab was cut from the crystal at rev-vdW-DF2's lattice (a = 4.800, c = 6.586 Å), and is 7.6 Å thick, with its lowest 52% of atoms held and Si outermost. In rev-vdW-DF2 it had the lowest surface energy of 24 endings of 6 low-index faces that aren't polar, each in its smallest cell, at chemical potentials midway between those of the film's equilibria with its two neighbouring solids. In rev-vdW-DF2's tests of this slab with Cl, CO and an adatom, a finer k-mesh than the energies' moved an energy of adsorption by up to 0.009 eV (0.6%), a wider cell (where the site was the same) by 0.01 eV (0.7%), and more held layers by 0.06 eV (3.8%), where the percentages are of those energies' mean size.", "method": "Plane-wave PAW DFT in our DFT code. rev-vdW-DF2 made the structures and vibrations, from starts that learned potentials proposed, and r²SCAN+rVV10, optB88-vdW and RPBE are single points on those structures. optB88-vdW is close kin to rev-vdW-DF2, so their agreement shows little. RPBE has no dispersion, so it binds large fragments too weakly, to the slab and to each other. A star marks what is adsorbed. Energies are electronic, with no zero-point energy unless they say so. PET-MAD ran with D3 dispersion. The slab is Ta27Si60, with its lowest 45 atoms held, in a cell of 1.53 nm² by 27.5 Å, with a dipole correction. Its k-mesh is 2×2 shifted for structures and 3×3 shifted for energies, which are extrapolated from a Gaussian smearing of 0.2 eV. Each energy had a search for lower electronic states. rev-vdW-DF2's also tested for a magnet, and the other methods have spin only where it found one. In a bond or a structure the slab's atoms are marked (s) and the layer's (l), and z is from the slab's highest atom under the layer alone. Atoms count as bonded within 1.22 times the sum of their covalent radii plus 0.1 Å, and hollows of different stacking aren't told apart. Wavenumbers are with the slab held still, so by the reduced mass the stretch of a bond to one of its atoms is too low, by up to about half where that atom is much the lighter. The layer is held still too, so the stretch of a heavy atom's bond to one of its light atoms can be several times too low. The layer's copies are spectators, and whatever the equation names is added to them. Every structure has that same count, which stay whole on the slab but are arranged anew, and its energy is taken against the layer alone, as its own search arranged it, which needn't be the lowest way. What is added can squeeze the spectators into the rest of a small cell, which can cost more than on a wide face at this coverage. Only a metal atom that is added, bare or in a complex, may bond to spectators, and not if one of its ligands is their like. Any other bond to one counts as another species, and so as another step. Whether such a layer would form, or last at a process's temperature, isn't tested here.", "the_layer_alone_in_rev-vdW-DF2": {"copies_by_their_bonds": {"Br to 1 Si and 1 Ta": 6, "Br to 1 Si": 5, "Br to 1 Ta": 1}, "it_rebuilds_the_face": "It moves atoms of the slab by up to about 1.4 Å."}, "known_errors": ["Against 9 binding energies of H, O and small molecules on Ru, Rh and Ir, derived from measurements, the mean absolute error was 0.33 eV (29% of the mean size) in rev-vdW-DF2, 0.49 (43%) in r²SCAN+rVV10, 0.33 (29%) in optB88-vdW and 0.29 (25%) in RPBE. In rev-vdW-DF2, all of them were too strong. RPBE's error is mostly that of NH₃ and two alkanes, which it binds too weakly or not at all. In rev-vdW-DF2, 7 differences between them of over 0.2 eV (0.61 on average) were 25% off, and 100% had the right sign. So rev-vdW-DF2 missed our pass mark (0.2 eV and 25%, with differences under 50% off and 85% right in sign). Trends between faces are barely tested. No measured case had a halogen, a precursor or a large ligand, or was on Mo or a compound.", "That check is of clean faces. Among spectators only two values were checked, water's binding among O on Ru and CO's barrier to burning among O on Rh (with 0.44 of a layer, against the measured 0.5), and the mean absolute error was 0.18 eV (20% of the mean size) in rev-vdW-DF2, 0.33 (37%) in r²SCAN+rVV10, 0.18 (21%) in optB88-vdW and 0.27 (30%) in RPBE. These are too few for a pass.", "A lower arrangement may exist. A fragment that is no step's reactant has seldom had such a start.", "Of 161 random states and tops on covered faces, a search twice as long from another seed found one lower by over 0.1 eV for 29 (18%), by 1.12 eV at most, and only a higher one for 25. It found one for 1 of the 2 that had none.", "In 14 random cases with no spin in the narrower cells, VASP's r²SCAN+rVV10 gave the saddles' heights over their two ends within 0.008 eV of this program's on average (1.0% of their mean size), and 0.04 eV at worst."], "search": "The learned potential PET-MAD relaxed 112 starts, and then 96 changes to the lowest. The starts brought the free molecule down onto the layer or into a hole in it, or took its poses from the clean face, so a lower form may lie behind a barrier. Some were set aside, as it broke up (16 starts); one of the slab's atoms left its site (14 starts); two spectators came within bonding distance (8 starts); it bonded to a spectator (3 starts); a spectator rose out of contact with the slab (3 starts). Another learned potential relaxed the lowest again. DFT relaxed 5 of the proposed structures.", "reaction": "SiH2I2(g) → SiH2I2*", "its_energy_eV": {"covered": {"rev-vdW-DF2": -0.44, "r²SCAN+rVV10": -0.46, "optB88-vdW": -0.58, "RPBE": 0.23, "range": "0.81 eV, 189% of their mean size (0.14 eV without RPBE)", "signs": "differ, but only by RPBE's"}, "clean": {"rev-vdW-DF2": -1.16, "r²SCAN+rVV10": -1.15, "optB88-vdW": -1.14, "RPBE": 0.06}}, "rise_from_the_clean_face_eV": {"rev-vdW-DF2": 0.72, "r²SCAN+rVV10": 0.69, "optB88-vdW": 0.56, "RPBE": 0.18, "range": "0.54 eV, 100% of their mean size (0.16 eV without RPBE)", "signs": "agree"}, "in_rev-vdW-DF2": {"bonded": "it lies clear of the slab", "bonded_on_the_clean_face": "I to 1 Si and 1 Ta; Si to 1 Si; I to 1 Ta", "bonds_to_the_slab_Å": "none, and the nearest contact is 4.98 Å", "own_bonds_Å": {"I1–Si2": 2.46, "Si2–H3": 1.49, "Si2–H4": 1.49, "Si2–I5": 2.45}, "bader_charge_e": 0.04, "bader_charges_e": {"I1": -0.5, "Si2": 2.28, "H3": -0.62, "H4": -0.62, "I5": -0.5}, "work_function_eV": {"the_layer_alone": 5.26, "with_it": 5.13}, "wavenumbers_cm-1": "13 16 19 25 27 60 84 313 373 484 634 755 899 2167 2193", "to_the_nearest_spectators_Å": ["H3–Br(l) 3.61", "I1–Br(l) 3.91", "I1–Br(l) 3.93"], "structure_Å": "I1 0.00 0.00 4.52; Si2 -2.24 0.82 5.12; H3 -2.53 2.02 4.29; H4 -2.25 1.13 6.57; I5 -3.95 -0.87 4.66; Br(l) -1.31 4.26 1.74; Br(l) 1.40 1.93 1.43; Br(l) -1.61 -1.84 1.45"}, "notes": ["SiH2I2* is bound differently on the clean face (I to 1 Si and 1 Ta; Si to 1 Si; I to 1 Ta), so the two faces' values are of unlike states."], "doubts": ["Some of these results are doubtful; see the notes after them."], "notes_on_the_results": {"doubts": ["SiH2I2*, with the layer, moves an atom of the slab by about 1.35 Å, so it doesn't simply lie on the face as that was cut.", "In rev-vdW-DF2 2 of 5 starts of SiH2I2* didn't stay as they were. The lowest of those became SiHI2* + H*, 1.49 eV above the given state, which may be short-lived.", "On PET-MAD 31 of 112 starts of SiH2I2* broke up, so it may split where it reaches the slab, as most of those starts put it in a ready hole in the layer. Its state is only the lowest that stayed whole.", "In rev-vdW-DF2 3 of 5 starts of SiH2I2* on the clean face didn't stay as they were. The lowest of those became SiHI* + H* + I*, 0.74 eV below the given state, which may be short-lived.", "On PET-MAD 26 of 112 starts of SiH2I2* on the clean face broke up, so it may split as it lands. Its state is only the lowest that stayed whole."]}, "run_times": ["a search for a fragment's layers with the learned potential PET-MAD (109 atoms): 3,110 s on 16 vCPUs (AMD EPYC).", "anneals by molecular dynamics, and relaxations with a learned potential, and not DFT (99 atoms): 97 s on one shared H100.", "relaxations with a learned potential, and not DFT, 2 runs (99 to 104 atoms): 2 s each on one shared H100.", "rev-vdW-DF2 relaxation of a slab in our DFT code, 9 runs (99 to 104 atoms): 123 to 471 s each on 16 vCPUs (AMD EPYC, Intel Xeon).", "rev-vdW-DF2 single point on a slab in our DFT code, with a search for lower electronic states, 6 runs (99 to 104 atoms): 35 to 465 s each on 16 vCPUs (AMD EPYC, Intel Xeon).", "a search for a fragment's poses with the learned potential PET-MAD (92 atoms): 1,098 s on 16 vCPUs (AMD EPYC).", "a search for a fragment's poses among spectators with the learned potential PET-MAD (104 atoms): 1,473 s on 16 vCPUs (AMD EPYC).", "r²SCAN+rVV10 single point on a slab in our DFT code, with a search for lower electronic states, 4 runs (99 to 104 atoms): 202 to 790 s each on 16 vCPUs (AMD EPYC, Intel Xeon).", "optB88-vdW single point on a slab in our DFT code, with a search for lower electronic states, 4 runs (99 to 104 atoms): 100 to 145 s each on 16 vCPUs (AMD EPYC, Intel Xeon).", "RPBE single point on a slab in our DFT code, with a search for lower electronic states, 4 runs (99 to 104 atoms): 66 to 99 s each on 16 vCPUs (AMD EPYC, Intel Xeon).", "rev-vdW-DF2 force constants of an adsorbate by finite differences in our DFT code (104 atoms): 829 s on 16 vCPUs (Intel Xeon).", "rev-vdW-DF2 relaxation with a molecule's height held in our DFT code, with the learned potential PET-MAD choosing the steps (104 atoms): 389 s on 16 vCPUs (Intel Xeon)."]}